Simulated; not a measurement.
{"formula": "PbTaS2", "space_group": "P6_3/mmc", "property": "orbital make-up of the electronic states", "method": {"name": "r²SCAN, with Löwdin's projections of the states", "program": "our DFT code", "known_error": "In our tests on 61 crystals, our DFT code and VASP agreed within 0.05 eV on a centre and 1 point on a share nine times in ten, but another choice of orbitals often changes a share by 10 to 60% of itself, and typically moves a centre by 0.1 eV, or by 0.3 for an early metal's d and 0.7 for a metal's p."}, "notes": ["Our DFT code projects the states on free atoms' orbitals, made orthogonal by Löwdin's method, and our own script averages over energy, so counts and shares are approximate.", "A shell's centre is the mean energy of the middle 80% of its filled states, over all its element's atoms, and its marks are the means around their 10% and 90% points. Its count includes its share of the bonds, so a formally empty shell has one too.", "Energies are from the Fermi level, and states are counted down to −17 eV. A shell may have gaps between its marks, so its centre is a mean and needn't be a level. Weight in a distant band can pull a mark far out, and the centre too.", "Densities of states are of both spins, and are converged to about 5%, except beside narrow peaks and in dips. Those at the Fermi level are averaged over about 0.1 eV, so beside a steep edge they take in its tail.", "The rest of the states lies in shells that aren't named, such as most elements' outer s, or in no orbital, as between the atoms. Most metals' empty p shells aren't projected on, so their neighbours' counts and shares take in part of that weight.", "These states are calculated without spin–orbit coupling, which would split Pb 6p and Ta 5d."], "values": {"filled_shells": {"Pb 6s": {"electrons_per_atom": 1.8, "centre_eV": -8.23, "lower_mark_eV": -10.5, "upper_mark_eV": -3.3}, "Pb 6p": {"electrons_per_atom": 2.0, "centre_eV": null, "lower_mark_eV": null, "upper_mark_eV": -0.6}, "Ta 5d": {"electrons_per_atom": 4.0, "centre_eV": null, "lower_mark_eV": null, "upper_mark_eV": -0.3}, "S 3p": {"electrons_per_atom": 4.5, "centre_eV": -3.97, "lower_mark_eV": -6.1, "upper_mark_eV": -2.2}}, "states_at_the_fermi_level_per_eV_per_atom": 0.3, "mean_states_per_eV_per_atom_in_ranges_from_the_fermi_level": {"−1.5 to 0 eV": 0.37, "−0.3 to 0 eV": 0.5, "0 to 0.3 eV": 0.19, "0 to 1.5 eV": 0.19}, "shares_at_the_fermi_level_percent": {"Ta 5d": 56, "Pb 6p": 21, "S 3p": 14, "Pb 6s": 5, "the rest": 4}, "states_at_the_fermi_level_per_eV_per_atom_of_its_element": {"Pb 6s": 0.061, "Pb 6p": 0.25, "Ta 5d": 0.69, "S 3p": 0.082}}, "structure": {"cell": {"a": 3.362, "c": 17.92}, "sites": [["Pb", "2a", 0, 0, 0], ["Ta", "2c", "1/3", "2/3", 0.25], ["S", "4e", 0, 0, 0.1642]], "relaxed_in": "r²SCAN", "starting_structure": "a calculated one from the Materials Project"}, "ground_state": {"method": "r²SCAN", "program": "our DFT code", "energy_above_hull_meV_per_atom": 0, "magnetic_order": "none"}, "notes_on_the_results": {"notes": ["Part of Pb 6p lies far down, among the s bands, which pull its lower mark down to −10.0 eV, and can pull its centre too, which comes out at −3.34 eV, so neither is given as a value.", "Part of Ta 5d lies far down, among the s bands, which pull its lower mark down to −9.6 eV, and can pull its centre too, which comes out at −3.21 eV, so neither is given as a value.", "Within 1.5 eV of the Fermi level the density of states, per eV and atom and averaged over about 0.1 eV, is highest (0.73) at −0.55 eV. It stays above half of that from −0.78 to −0.03 eV. Within 1.5 eV of the Fermi level it is lowest (0.12) at −1.25 eV."]}, "run_times": {"this_property": ["Our DFT code, r²SCAN single point with density of states (8 atoms, 432 k-points, 1,936-point k-mesh for the density of states): 29 s on 4 vCPUs (AMD EPYC)."]}}